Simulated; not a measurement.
{"formula": "Li3GaAl2O6", "space_group": "C2/m", "property": "band gap", "method": {"name": "HSE06, without phonons or spin–orbit coupling, but for the values that name the coupling", "program": "dft"}, "notes": ["Coordinates of k are in the reciprocal axes of the conventional cell."], "structure": {"cell": {"a": 4.911, "b": 8.507, "c": 5.025, "beta": 109.02}, "sites": [["Li", "2a", 0, 0, 0], ["Li", "4g", 0, 0.3322, 0], ["Ga", "2d", 0, 0.5, 0.5], ["Al", "4h", 0, 0.1667, 0.5], ["O", "4i", 0.2293, 0, 0.719], ["O", "8j", 0.2444, 0.3283, 0.7179]], "relaxed_in": "r²SCAN", "starting_structure": "a calculated one from the Alexandria database"}, "values": {"band_gap_eV": 7.19, "gap_type": "indirect", "valence_top_at": "zone-boundary point k = (0, 1, 0)", "conduction_bottom_at": "Γ", "least_direct_gap_eV": 7.47, "least_direct_gap_at": "Γ", "band_gap_with_spin_orbit_eV": 7.19}, "ground_state": {"method": "r²SCAN", "program": "dft", "energy_above_hull_meV_per_atom": 21, "band_gap_eV": 6.16, "magnetic_order": "none"}, "notes_on_the_results": {"notes": ["Spin–orbit coupling doesn't change the gap in r²SCAN on this structure, and so is taken not to change HSE06's."], "on_the_method": {"known_error": "In our tests on 19 crystals other than halides to which it gave over 6 eV, HSE06 missed the measured gap, mostly an edge of absorption, by 0.65 eV on average, and was usually too narrow."}}, "run_times": {"this_property": ["HSE06 single point with band energies (12 atoms, 4×4×4 k-mesh, bands at 2 k-points): 7 s on 16 vCPUs (Intel Xeon).", "r²SCAN+SOC single point with band energies (12 atoms, 100 k-points, with a search for the band edges over many further k-points): 7 s on 16 vCPUs (Intel Xeon).", "Together these used 3.7 vCPU-minutes.", "Of these, the runs added for a study of the band edges with spin–orbit coupling (methods run: r²SCAN+SOC) used 1.9 vCPU-minutes.", "A calculation may also rest on runs that weren't added for it."]}}